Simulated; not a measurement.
{"material": "amorphous SiO₂/largely crystalline HfO₂ with an oxide layer of 75% Th and 25% Sr", "family": "dipole layers between amorphous silica and largely crystalline hafnia", "design": {"dopant": "Sr", "codopant": "Th", "share": 75}, "added_cations_1e14_per_cm2": {"Sr": 1.81, "Th": 5.44}, "method": "Learned potentials made this structure. NEP89 quenched the two films, and PET-MAD relaxed them, and then, with every mass set to 25 u, melted the middle of the stack at 5000 K, held it at 3200 K for 4.5 ps, cooled it to 1400 K in 9 ps and then to 100 K, and relaxed it. r²SCAN at 500 eV (PAW, Γ point, dipole correction) then relaxed it for up to 12 steps, towards 0.12 eV/Å. Atoms tagged 0 stayed where the potentials put them, and those tagged 2 moved as one body. The undoped stacks' and crystalline oxides' values were calculated beforehand in the DFT code, with the same PAW files. A threshold shift is the vacuum step of a blank, which is the same stack with a layer of HfO₂, less this stack's.", "check_against_measurements": "This method missed its check: for six elements, differences between mean shifts were 0.32 V off, where 0.25 was allowed and predicting no change gives 0.44. That supports a large change's direction, and not its size. The other quantities are unchecked. Measured with Sr alone, in other stacks: the most negative of five caps of unknown dose (Kirsch et al., Applied Physics Letters, 2008), whose shifts were 0.25 to 0.6 V in size (Sivasubramani et al., VLSI Symposium 2007). No measured shift was compared for Th.", "limits": "There is no silicon channel, gate metal or fixed charge, and the layer was put at the interface by hand. The potentials have no explicit long-range electrostatics. PET-MAD's energies favour large dipoles more than r²SCAN's do, so it probably exaggerates differences between layers. The slab's free faces can set its gap. The melt's height is fixed by an assumed volume for each oxide, which the added thickness mostly repeats.", "note": "This is one small glass. Its step scatters from glass to glass by 0.6 to 1.2 V, depending on the layer, so only the mean of many is a prediction. A state's shares are as the DFT code divides it among the atoms, and another division would give other shares.", "zero_of_the_shifts": "The blank only adds HfO₂ to HfO₂, which should shift nothing, yet its vacuum step lies 0.26 ± 0.05 V from that of the stack with no layer, for an unknown cause. So the zero of these shifts is unsure by about that much, and those from the blank were mostly more negative than the measured ones.", "threshold_shift_of_all_cells_V": {"mean": -0.555, "standard_error": 0.072, "cells": 128, "mean_from_the_stack_with_no_layer": -0.291}, "r2SCAN": {"vacuum_step_hafnia_less_silica_eV": -0.331, "slab_gap_eV": 3.598, "highest_filled_state_shares": {"O": 0.93, "Si": 0.0, "Hf": 0.06, "Sr": 0.0, "Th": 0.01}, "lowest_empty_state_shares": {"O": 0.65, "Si": 0.13, "Hf": 0.08, "Sr": 0.05, "Th": 0.09}, "threshold_shift_V": -0.76, "largest_force_left_eV_per_angstrom": 0.115, "dopants": {"Sr": {"effective_coordination_number": 4.92, "oxygen_bond_angstrom": 2.516, "share_of_its_oxygens_on_Si": 0.18, "share_of_its_oxygens_on_Hf": 0.91}, "Th": {"effective_coordination_number": 5.53, "oxygen_bond_angstrom": 2.326, "share_of_its_oxygens_on_Si": 0.29, "share_of_its_oxygens_on_Hf": 0.67}}, "Si_O_Si_bridges": 43, "oxygens_on_one_Si": 11, "O_O_bonds": 0}, "structure_from_the_learned_potentials": {"cell_angstrom": [10.5, 10.5, 30.0], "elements": "O O O Si O O Si Si O O O O O O Si O O Si Si O O O Si O O Si Si Si Si O O O Si Si O O O O O O O O O Si O Si O O O O O O Si Si Si O Si O Si O Si O O Si O Si Si O O O O O O O Hf Hf O O O Hf O O O Hf O Hf Hf O O O O Hf O Hf O O Hf O Hf O Hf O O Hf O Hf O O O O O O Hf O O O O Hf Hf Hf O O O O O Hf O Hf O O O Hf Hf Hf O O Hf O Hf O O O O O O Sr Th Sr O O O Th Th Th O O O Th O O O O O Th O O", "tags": "0101010001001100011110011111000000101000011100110011001110000000111100112121111221111222211111112111122221221222211122112221111212112112212211211111111111111111111111", "positions_angstrom": [[1.491, 1.993, 8.97], [2.155, 4.472, 10.155], [9.067, 2.102, 5.464], [4.77, 9.372, 11.828], [9.126, 8.83, 7.622], [3.31, 5.821, 12.323], [10.117, 4.784, 8.346], [3.852, 3.66, 6.633], [1.049, 8.034, 7.689], [4.658, 8.399, 10.534], [8.272, 7.332, 5.622], [5.706, 0.946, 8.191], [7.44, 2.22, 9.865], [0.266, 10.203, 8.996], [5.2, 6.271, 7.248], [8.322, 10.027, 5.427], [3.523, 3.583, 8.193], [0.694, 0.93, 9.931], [2.203, 5.741, 11.149], [0.368, 8.16, 12.845], [6.318, 9.385, 12.433], [2.605, 4.09, 5.721], [10.39, 8.672, 8.624], [1.521, 0.387, 11.192], [8.924, 6.441, 11.813], [8.512, 2.265, 11.108], [7.55, 10.1, 11.608], [9.734, 5.062, 11.443], [1.323, 4.971, 6.095], [8.034, 4.657, 5.818], [4.728, 7.453, 6.242], [4.507, 6.543, 8.695], [7.152, 0.854, 8.942], [3.943, 8.838, 6.538], [2.43, 7.09, 10.172], [4.949, 4.838, 6.543], [9.918, 4.763, 9.89], [9.481, 3.463, 7.642], [6.614, 1.457, 5.745], [8.233, 0.871, 7.723], [0.058, 4.29, 5.356], [7.248, 10.132, 10.0], [3.525, 1.67, 13.344], [3.694, 7.781, 9.363], [1.112, 4.947, 7.724], [1.286, 8.006, 6.076], [9.92, 1.739, 10.546], [3.532, 2.48, 10.6], [4.82, 10.1, 6.111], [6.773, 6.34, 7.509], [0.737, 5.491, 11.932], [10.19, 7.898, 10.054], [9.26, 3.594, 6.025], [5.319, 1.043, 6.601], [2.632, 3.11, 9.436], [4.664, 0.408, 11.342], [4.766, 7.554, 17.59], [9.29, 6.03, 7.706], [9.034, 8.709, 5.997], [0.013, 8.662, 5.348], [8.076, 6.075, 6.625], [2.578, 8.879, 5.688], [1.52, 6.485, 5.598], [8.101, 0.973, 6.1], [0.197, 0.218, 14.615], [4.251, 1.882, 11.887], [9.785, 7.9, 11.652], [8.776, 9.133, 11.875], [3.565, 8.89, 8.117], [4.25, 2.17, 6.205], [2.42, 8.889, 18.961], [8.784, 3.746, 11.842], [6.834, 5.322, 23.946], [1.886, 1.149, 16.987], [4.122, 5.56, 24.046], [3.951, 9.841, 20.099], [3.867, 0.446, 18.334], [4.998, 8.269, 19.057], [8.8, 4.625, 19.036], [4.239, 1.657, 24.085], [8.146, 0.208, 24.088], [2.572, 6.481, 21.102], [6.28, 4.437, 17.115], [9.366, 6.07, 20.38], [4.358, 8.806, 16.534], [6.904, 7.25, 23.259], [1.34, 3.516, 22.476], [5.201, 7.272, 24.478], [10.42, 3.44, 24.065], [8.493, 1.449, 18.525], [3.225, 9.348, 21.934], [5.315, 2.816, 14.449], [8.869, 6.068, 16.19], [0.424, 8.61, 19.379], [8.223, 1.315, 21.674], [6.666, 4.308, 14.313], [9.497, 9.03, 23.881], [2.339, 3.652, 20.666], [3.687, 5.101, 20.541], [0.463, 1.956, 19.022], [2.504, 2.074, 18.946], [7.963, 8.008, 24.652], [8.249, 6.133, 22.114], [9.112, 5.059, 23.639], [5.63, 1.906, 22.652], [7.087, 8.966, 19.381], [2.653, 2.066, 23.003], [4.833, 5.347, 22.231], [10.34, 6.761, 18.623], [2.268, 4.972, 23.482], [2.917, 10.449, 24.245], [8.422, 8.963, 22.17], [6.324, 3.828, 22.497], [0.474, 9.256, 17.284], [6.032, 10.395, 20.383], [6.455, 4.075, 20.54], [10.196, 6.719, 24.125], [4.112, 8.886, 23.715], [6.832, 5.181, 18.911], [2.519, 9.782, 17.103], [4.57, 3.607, 24.56], [5.43, 10.467, 24.205], [7.957, 3.247, 23.544], [6.748, 9.77, 17.658], [0.168, 7.398, 20.981], [9.585, 0.978, 20.154], [5.278, 6.664, 14.437], [9.324, 1.752, 23.422], [5.956, 1.252, 15.448], [0.145, 0.302, 24.032], [4.77, 5.732, 18.964], [6.987, 5.912, 15.529], [6.766, 0.067, 22.579], [4.007, 4.493, 17.319], [2.12, 4.087, 17.84], [2.816, 7.3, 23.941], [1.626, 0.17, 22.512], [7.552, 6.94, 19.672], [1.232, 6.777, 22.734], [5.737, 8.721, 22.312], [0.212, 1.872, 21.891], [10.426, 4.983, 21.944], [0.774, 8.746, 22.848], [2.825, 0.959, 20.601], [6.268, 7.106, 17.094], [5.831, 5.428, 12.282], [1.794, 10.399, 13.331], [6.14, 1.62, 18.116], [7.744, 7.666, 14.644], [1.07, 6.392, 15.471], [4.301, 3.116, 18.751], [6.52, 9.425, 15.483], [3.112, 6.956, 14.548], [9.984, 1.124, 16.788], [3.741, 8.943, 12.985], [2.106, 8.954, 15.168], [9.866, 3.161, 16.152], [10.031, 8.163, 15.288], [5.424, 2.917, 12.355], [7.907, 1.113, 12.129], [9.03, 9.514, 19.378], [4.006, 3.906, 15.419], [8.599, 9.894, 15.778], [0.046, 4.925, 17.191], [0.563, 10.158, 20.698], [3.633, 6.516, 16.934]]}, "structure_after_r2SCAN": {"cell_angstrom": [10.5, 10.5, 30.0], "elements": "O O O Si O O Si Si O O O O O O Si O O Si Si O O O Si O O Si Si Si Si O O O Si Si O O O O O O O O O Si O Si O O O O O O Si Si Si O Si O Si O Si O O Si O Si Si O O O O O O O Hf Hf O O O Hf O O O Hf O Hf Hf O O O O Hf O Hf O O Hf O Hf O Hf O O Hf O Hf O O O O O O Hf O O O O Hf Hf Hf O O O O O Hf O Hf O O O Hf Hf Hf O O Hf O Hf O O O O O O Sr Th Sr O O O Th Th Th O O O Th O O O O O Th O O", "tags": "0101010001001100011110011111000000101000011100110011001110000000111100112121111221111222211111112111122221221222211122112221111212112112212211211111111111111111111111", "positions_angstrom": [[1.491, 1.993, 8.97], [2.083, 4.475, 10.066], [9.067, 2.102, 5.464], [4.778, 9.369, 11.751], [9.126, 8.83, 7.622], [3.332, 5.738, 12.184], [10.117, 4.784, 8.346], [3.852, 3.66, 6.633], [1.049, 8.034, 7.689], [4.686, 8.334, 10.507], [8.272, 7.332, 5.622], [5.706, 0.946, 8.191], [7.46, 2.208, 9.858], [0.268, 10.192, 8.995], [5.2, 6.271, 7.248], [8.322, 10.027, 5.427], [3.523, 3.583, 8.193], [0.716, 0.915, 9.932], [2.175, 5.714, 11.077], [0.416, 8.071, 12.709], [6.311, 9.416, 12.378], [2.605, 4.09, 5.721], [10.39, 8.672, 8.624], [1.574, 0.372, 11.159], [8.931, 6.396, 11.775], [8.536, 2.232, 11.104], [7.582, 10.073, 11.576], [9.741, 5.013, 11.445], [1.323, 4.971, 6.095], [8.034, 4.657, 5.818], [4.728, 7.453, 6.242], [4.507, 6.543, 8.695], [7.152, 0.854, 8.942], [3.943, 8.838, 6.538], [2.397, 7.089, 10.127], [4.949, 4.838, 6.543], [9.878, 4.751, 9.879], [9.481, 3.463, 7.642], [6.614, 1.457, 5.745], [8.233, 0.871, 7.723], [0.058, 4.29, 5.356], [7.283, 10.11, 9.966], [3.62, 1.585, 13.216], [3.681, 7.772, 9.354], [1.112, 4.947, 7.724], [1.286, 8.006, 6.076], [9.939, 1.721, 10.525], [3.531, 2.529, 10.572], [4.82, 10.1, 6.111], [6.773, 6.34, 7.509], [0.75, 5.423, 11.911], [10.164, 7.839, 9.994], [9.26, 3.594, 6.025], [5.319, 1.043, 6.601], [2.609, 3.108, 9.414], [4.652, 0.355, 11.136], [4.644, 7.15, 17.468], [9.29, 6.03, 7.706], [9.034, 8.709, 5.997], [0.013, 8.662, 5.348], [8.076, 6.075, 6.625], [2.578, 8.879, 5.688], [1.52, 6.485, 5.598], [8.101, 0.973, 6.1], [0.035, 0.072, 14.344], [4.305, 1.816, 11.756], [9.786, 7.843, 11.587], [8.767, 9.059, 11.836], [3.565, 8.89, 8.117], [4.25, 2.17, 6.205], [2.325, 8.606, 18.709], [8.826, 3.691, 11.845], [6.705, 5.024, 23.613], [1.851, 0.889, 16.572], [3.993, 5.261, 23.713], [3.843, 9.57, 19.83], [3.769, 0.214, 18.071], [4.905, 7.997, 18.866], [8.691, 4.377, 18.658], [4.109, 1.358, 23.752], [8.017, -0.091, 23.755], [2.436, 6.108, 20.749], [6.148, 4.125, 16.79], [9.26, 5.771, 20.061], [4.251, 8.442, 16.367], [6.774, 6.951, 22.927], [1.211, 3.217, 22.144], [5.071, 6.974, 24.146], [10.291, 3.141, 23.732], [8.4, 1.23, 18.24], [3.083, 9.034, 21.615], [5.379, 2.672, 14.275], [8.808, 5.896, 15.894], [0.314, 8.334, 19.077], [8.095, 1.017, 21.347], [6.689, 4.191, 14.047], [9.367, 8.732, 23.548], [2.195, 3.347, 20.326], [3.589, 4.762, 20.186], [0.398, 1.582, 18.678], [2.408, 1.82, 18.66], [7.833, 7.709, 24.32], [8.12, 5.834, 21.782], [8.983, 4.761, 23.307], [5.5, 1.608, 22.32], [6.98, 8.681, 19.151], [2.523, 1.768, 22.671], [4.703, 5.048, 21.898], [10.279, 6.484, 18.299], [2.139, 4.674, 23.15], [2.788, 10.15, 23.912], [8.292, 8.665, 21.838], [6.195, 3.53, 22.165], [0.389, 9.061, 17.024], [5.922, 10.152, 20.113], [6.322, 3.824, 20.197], [10.066, 6.421, 23.793], [3.982, 8.588, 23.382], [6.754, 4.918, 18.56], [2.451, 9.528, 16.877], [4.44, 3.308, 24.227], [5.301, 10.169, 23.873], [7.828, 2.948, 23.211], [6.601, 9.517, 17.457], [0.032, 7.109, 20.663], [9.474, 0.686, 19.844], [5.245, 6.54, 14.214], [9.194, 1.453, 23.089], [5.914, 1.061, 15.268], [0.015, 0.003, 23.7], [4.644, 5.556, 18.607], [6.917, 5.758, 15.279], [6.637, -0.232, 22.247], [3.903, 4.211, 16.992], [2.029, 3.759, 17.481], [2.686, 7.001, 23.608], [1.496, -0.128, 22.179], [7.464, 6.662, 19.37], [1.103, 6.479, 22.401], [5.608, 8.422, 21.979], [0.078, 1.591, 21.552], [10.296, 4.678, 21.603], [0.645, 8.448, 22.516], [2.702, 0.68, 20.31], [6.172, 6.768, 16.93], [5.789, 5.338, 12.097], [1.824, 10.414, 13.332], [6.054, 1.382, 18.024], [7.659, 7.53, 14.423], [0.986, 6.225, 15.216], [4.192, 2.946, 18.547], [6.374, 9.238, 15.301], [3.054, 6.807, 14.401], [9.898, 0.917, 16.494], [3.772, 8.967, 12.926], [2.04, 8.795, 14.957], [9.81, 2.957, 15.804], [9.9, 7.986, 15.065], [5.534, 2.781, 12.185], [7.957, 1.065, 12.112], [8.919, 9.248, 19.056], [3.948, 3.742, 15.07], [8.487, 9.678, 15.615], [-0.012, 4.717, 16.833], [0.446, 9.862, 20.392], [3.496, 6.198, 16.653]]}, "run_times": ["melt and quench of 2 cells with the learned potential PET-MAD, 64 runs (166 atoms): 2,112 to 5,669 s each on 4 vCPUs (AMD EPYC, Intel Xeon).", "r²SCAN relaxation, 128 runs (166 atoms): 172 to 1,540 s each on 16 vCPUs (AMD EPYC, Intel Xeon).", "HSE06 single point, 4 runs (166 atoms): 456 to 964 s each on 16 vCPUs (AMD EPYC, Intel Xeon)."]}